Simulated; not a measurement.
{"formula": "CuSe", "space_group": "P6_3/mmc", "property": "relaxed structure and ground state", "method": {"name": "B3LYP", "program": "dft", "in_general": "The crystal is relaxed with density functional theory in a plane-wave PAW code, using B3LYP, a hybrid functional that was fitted to molecules, with a fifth of exact exchange, with spin. DFT starts from a learned potential's guess (PET-MAD or PET-OMat) where that lies near the starting structure, and from the starting structure too where the guess goes far. A few collinear magnetic orders are tried wherever a moment survives, and the relaxation keeps the starting symmetry unless such an order lowers it. All this is at 0 K, for perfectly ordered crystals, without zero-point energy, spin–orbit coupling, a Hubbard U or long-range dispersion forces. Here r²SCAN relaxes each crystal first and searches its magnetic orders. B3LYP then relaxes it again on a coarser k-mesh, and its energy is corrected to the usual mesh by the change that r²SCAN shows between the two. In HSE06, where we tested it, that leaves an error of about 2 meV per atom in an insulator, and up to 20 in a metal. Where both functionals give a crystal no moments and a gap of over 0.15 eV, and r²SCAN shows that the coarser mesh displaces its structure, that is corrected in the same way."}, "notes": ["B3LYP began from r²SCAN's result, and ran on a coarser k-mesh. Its energy is corrected to the usual mesh by the change that r²SCAN shows between the two, which in a metal leaves it uncertain by 5 to 20 meV per atom."], "structure": {"cell": {"a": 4.089, "c": 17.818}, "sites": [["Cu", "2c", "1/3", "2/3", 0.25], ["Cu", "4f", "1/3", "2/3", 0.6071], ["Se", "2d", "1/3", "2/3", 0.75], ["Se", "4e", 0, 0, 0.067]], "relaxed_in": "B3LYP", "starting_structure": "a calculated one from the Materials Project", "before_relaxation": {"space_group": "P6_3/mmc", "cell": {"a": 4.021, "c": 17.485}, "sites": [["Cu", "2c", "1/3", "2/3", 0.25], ["Cu", "4f", "1/3", "2/3", 0.6077], ["Se", "2d", "1/3", "2/3", 0.75], ["Se", "4e", 0, 0, 0.0695]]}}, "values": {"volume_Å3_per_atom": 21.5, "density_g_per_cm3": 5.5, "formation_energy_eV_per_atom": -0.234, "band_gap_eV": 0.0, "magnetic_order": "none"}, "notes_on_the_results": {"notes": ["Relaxed CuSe: space group P6_3/mmc, 12 atoms in the primitive cell, 21.50 Å³ per atom, 5.50 g/cm³", "Neighbours: Cu1 has 3 Se at 2.36 Å [CuSe₃ trigonal plane]. Cu2 has 4 Se (3 at 2.47 and 1 at 2.55 Å) [CuSe₄ tetrahedron]. Se1 has 5 Cu (3 at 2.36 and 2 at 2.55 Å). Se2 has 1 Se at 2.39 Å and 3 Cu at 2.47 Å. The shortest Cu–Cu distance is 3.47 Å.", "Formation energy: −0.234 eV per atom, from fcc Cu (space group Fm-3m) and trigonal Se (space group P3_121).", "Magnetism: no moments. No lower state with moments came from a search in r²SCAN, or from a start with high spins in B3LYP.", "r²SCAN had relaxed the crystal to 19.88 Å³ per atom.", "Band gap (B3LYP): none, so it is a metal."]}, "run_times": {"this_calculation": ["r²SCAN single point, 7 runs (12 atoms): from 8 s (98 k-points) to 64 s (162 k-points, spin-polarised, light settings) on 4 vCPUs, summing to 3.8 min.", "r²SCAN relaxation (12 atoms, 300 k-points, 4 steps): 37 s on 4 vCPUs (AMD EPYC 9R45).", "r²SCAN relaxation (12 atoms, 441 k-points, 4 steps): 43 s on 16 vCPUs (Intel Xeon).", "B3LYP single point, 2 runs (12 atoms, 98 k-points): 86 s to 1.9 min each on 16 vCPUs.", "B3LYP single point, 2 runs (12 atoms, 98 k-points, spin-polarised): 2.2 to 4.6 min each on 32 vCPUs.", "PBEsol+U single point (12 atoms, 16 k-points, spin-polarised): 17 s on 4 vCPUs (Intel Xeon).", "B3LYP relaxation (12 atoms, 98 k-points, 5 steps): 7.7 min on 16 vCPUs (Intel Xeon).", "Together these used 7.1 vCPU-hours."]}}